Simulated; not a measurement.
{"formula": "BaCo2AsP", "space_group": "I4mm", "property": "plasma frequency and Fermi velocity", "method": {"name": "r²SCAN", "program": "Our DFT code and BoltzTraP2 26.3.1", "known_error": "In our tests on 28 metals, its plasma frequencies missed the measured ones by 13% in the median and were mostly too high, most of all in the magnets Fe and FeSn, at 1.7 and 2.6 times the measured."}, "notes": ["BoltzTraP2 interpolated the bands from 210 irreducible k-points. The sums over the Fermi surface are at 300 K, without spin–orbit coupling. The plasma frequency is Drude's, unscreened. All electrons are taken to have one mean free path λ, which isn't calculated. Correlations that make electrons heavier are left out.", "These are the figures of the magnetic order that is given, and can change much with that order.", "The remaining notes are on the crystal's structure and ground state.", "r²SCAN puts the magnetic metals Cr, Fe and Co too low in energy beside many of their compounds, so one that has been made can seem unstable, most of all where that element is among its competing phases.", "r²SCAN can give a metal moments that are too large, or that the real one lacks, and can choose the wrong order."], "caution": "The crystal's structure or ground state is in some doubt; see the notes after the results.", "values": {"plasma_frequency_eV": 3.99, "rms_fermi_velocity_1e5_m_per_s": 4.82, "resistivity_times_mean_free_path_1e-16_ohm_m2": 15.7, "lowest_plasma_frequency_eV": 2.39, "highest_plasma_frequency_eV": 4.59, "resistivity_times_mean_free_path_along_best_axis_1e-16_ohm_m2": 11.9, "resistivity_times_mean_free_path_along_worst_axis_1e-16_ohm_m2": 43.0, "spin_polarisation_of_current_percent": 40}, "structure": {"cell": {"a": 3.879, "c": 12.451}, "sites": [["Ba", "2a", 0, 0, 0], ["Co", "4b", 0, 0.5, 0.24], ["As", "2a", 0, 0, 0.3409], ["P", "2a", 0, 0, 0.6581]], "relaxed_in": "r²SCAN", "starting_structure": "a calculated one from the Open Quantum Materials Database"}, "ground_state": {"method": "r²SCAN", "program": "our DFT code", "energy_above_hull_meV_per_atom": 49, "magnetic_order": "ferromagnetic", "kind_of_order_is_decided_in_this_method": false}, "repeats": [{"of": "a sum over the Fermi surface", "report": ["Fermi surface at 300 K, on the structure that our DFT code relaxed, by BoltzTraP2 on VASP's bands in r²SCAN without spin–orbit coupling.", "The plasma frequency is 4.59 eV in the ab plane and 2.38 along c, with a root mean square of 3.99. The root-mean-square velocity is 4.81 × 10⁵ m/s.", "With one mean free path for all electrons, the resistivity times that path is 11.9 × 10⁻¹⁶ Ω m² in the ab plane and 43.3 along c, with a harmonic mean of 15.7.", "The mean plasma frequency is 3.33 eV for the majority spin and 2.19 eV for the minority spin, which add in squares. In this sum the two have 0.35 and 0.14 states per eV and atom, with root-mean-square velocities of 4.77 and 4.92 × 10⁵ m/s. With one relaxation time, the current's spin polarisation is 40%, in favour of the majority spin.", "Each run chooses its own uniform k-mesh, which here has 2,304 points, so part of any difference from another run may be the mesh's."], "run_times": {"this_calculation": ["BoltzTraP2, band interpolation and Boltzmann transport, 2 runs (5 atoms, 8 bands): 6 s (87 irreducible k-points) and 7 s (210 irreducible k-points) on 4 vCPUs (Intel Xeon)."]}}], "notes_on_the_results": {"notes": ["The plasma frequency is 4.59 eV in the ab plane and 2.39 along c, with a root mean square of 3.99.", "The resistivity times λ is 11.9 × 10⁻¹⁶ Ω m² in the ab plane and 43.0 along c, with a harmonic mean of 15.7.", "The mean plasma frequency is 3.34 eV for the majority spin and 2.19 eV for the minority spin, which add in squares. In these sums the two spins have 0.35 and 0.14 states per eV and atom, with root-mean-square velocities of 4.78 and 4.91 × 10⁵ m/s. With one relaxation time, the current's spin polarisation is 40%, in favour of the majority spin.", "The remaining notes are on the crystal's structure and ground state.", "The magnetic order is undecided, since the lowest states are too close to rank with confidence."]}, "run_times": {"this_property": ["Our DFT code, r²SCAN single point with band energies (5 atoms, 1,024 k-points, bands at 87 k-points, spin-polarised): 76 s on 4 vCPUs (Intel Xeon).", "Our DFT code, r²SCAN single point with band energies, 2 runs (5 atoms, 1,024 k-points, spin-polarised): 15 s (bands at 210 k-points) and 32 s (bands at 320 k-points) on 16 vCPUs.", "BoltzTraP2, band interpolation and Boltzmann transport, 2 runs (5 atoms, 8 bands): 6 s (210 irreducible k-points) and 7 s (87 irreducible k-points) on 4 vCPUs (Intel Xeon).", "Together these used 18 vCPU-minutes."]}}